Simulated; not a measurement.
{"formula": "Ba2B10O17", "space_group": "P-1", "property": "a U for most anions' p and metals' d shells, and the gap", "method": {"name": "ACBN0, starting from the crystal as relaxed in r²SCAN", "program": "Octopus 16.4; Quantum ESPRESSO 7.5", "run_in": "PBEsol+U by ACBN0", "as_run": ["Octopus calculated a U, less its J, for each shell below, from its own orbitals and occupations by ACBN0, self-consistently in PBEsol, without spin or spin–orbit coupling and with no atom moved."], "by_quantity": ["band gap: PBEsol with ACBN0's U's"], "in_general": "ACBN0 gives most anions' p shells and most metals' filled or filling d shells a U, from their Hartree–Fock energy, self-consistently in PBEsol without spin–orbit coupling. Its orbitals aren't orthogonalised, which can change gaps by 1 eV. A magnet starts from its ground state's order, and its orbitals' states aren't searched. On 67 crystals, four magnetic, our tests missed measured gaps by 0.5 eV on average, and by up to 2.4. Octopus calculates the U's and the bands, and Quantum ESPRESSO checks the gap with the same U's. Our own scripts read the gaps from them."}, "notes": ["Octopus calculated a U, less its J, for each shell below, from its own orbitals and occupations by ACBN0, self-consistently in PBEsol, without spin or spin–orbit coupling and with no atom moved.", "The band edges were sought on the k-mesh, and at the ground state's own edges and nearest valleys."], "values": {"band_gap_by_ACBN0_in_eV": 7.96, "mean_U_of_the_most_electronegative_anion's_p_shell_by_ACBN0_in_eV": 7.5}, "structure": {"cell": {"a": 6.732, "b": 9.926, "c": 10.116, "alpha": 76.09, "beta": 82.74, "gamma": 72.88}, "sites": [["Ba", "2i", 0.2279, 0.4775, 0.2097], ["Ba", "2i", 0.2477, 0.0219, 0.278], ["B", "2i", 0.0142, 0.7686, 0.4742], ["B", "2i", 0.1356, 0.2497, 0.9798], ["B", "2i", 0.2164, 0.7069, 0.8839], ["B", "2i", 0.2365, 0.5045, 0.5308], ["B", "2i", 0.247, 0.1071, 0.6979], ["B", "2i", 0.2698, 0.9905, 0.9532], ["B", "2i", 0.2727, 0.7991, 0.6299], ["B", "2i", 0.3008, 0.3894, 0.7828], ["B", "2i", 0.3577, 0.2436, 0.4765], ["B", "2i", 0.5038, 0.729, 0.0108], ["O", "2i", 0.0509, 0.1337, 0.6602], ["O", "2i", 0.0706, 0.6654, 0.9774], ["O", "2i", 0.1343, 0.0976, 0.0087], ["O", "2i", 0.121, 0.6242, 0.4482], ["O", "2i", 0.1603, 0.3117, 0.8327], ["O", "2i", 0.1564, 0.7767, 0.7538], ["O", "2i", 0.1668, 0.2311, 0.4301], ["O", "2i", 0.1674, 0.8293, 0.5153], ["O", "2i", 0.2491, 0.498, 0.6675], ["O", "2i", 0.2949, 0.2629, 0.0552], ["O", "2i", 0.3216, 0.0087, 0.8155], ["O", "2i", 0.3642, 0.8659, 0.0396], ["O", "2i", 0.3462, 0.3953, 0.4693], ["O", "2i", 0.3976, 0.1577, 0.6145], ["O", "2i", 0.4157, 0.6702, 0.9194], ["O", "2i", 0.4742, 0.8022, 0.6258], ["O", "2i", 0.469, 0.374, 0.8519]], "relaxed_in": "r²SCAN", "starting_structure": "a measured one from the Crystallography Open Database"}, "notes_on_the_results": {"notes": ["Hubbard U: O1 2p 7.64, O10 2p 7.49, O11 2p 7.70, O12 2p 7.53, O13 2p 7.48, O14 2p 7.54, O15 2p 7.43, O16 2p 7.54, O17 2p 7.54, O2 2p 7.64, O3 2p 7.44, O4 2p 7.63, O5 2p 7.50, O6 2p 7.35, O7 2p 7.41, O8 2p 7.62 and O9 2p 7.77 eV. No other shell gets one. A state counts towards a U by its share on that shell, so the U is smaller, often by half, where the shell's band mixes with another.", "Band gap: those U's give 7.96 eV (Quantum ESPRESSO, which checks it, gives 7.98 eV). It is indirect, and the least direct one is 8.04 eV. In plain PBEsol, on the same structure, the gap is 5.76 eV."]}, "run_times": {"this_calculation": ["Octopus, PBEsol ACBN0 self-consistent DFT+U ground state with a second run without U (58 atoms, 2×2×2 k-mesh, 40×58×60 real-space grid): 2.3 h on 32 vCPUs (Intel Xeon)."]}}